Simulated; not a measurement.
{"formula": "Mn3Sn2Ge", "space_group": "P6/mmm", "property": "orbital make-up of the electronic states", "method": {"name": "r²SCAN, with Löwdin's projections of the states", "program": "our DFT code", "known_error": "In our tests on 61 crystals, our DFT code and VASP agreed within 0.05 eV on a centre and 1 point on a share nine times in ten, but another choice of orbitals often changes a share by 10 to 60% of itself, and typically moves a centre by 0.1 eV, or by 0.3 for an early metal's d and 0.7 for a metal's p."}, "notes": ["Our DFT code projects the states on free atoms' orbitals, made orthogonal by Löwdin's method, and our own script averages over energy, so counts and shares are approximate.", "A shell's centre is the mean energy of the middle 80% of its filled states, over all its element's atoms, and its marks are the means around their 10% and 90% points. Its count includes its share of the bonds, so a formally empty shell has one too.", "Energies are from the Fermi level, and states are counted down to −12 eV, or −17 for Sn 5s, Sn 5p, Ge 4s and Ge 4p. A shell may have gaps between its marks, so its centre is a mean and needn't be a level. Weight in a distant band can pull a mark far out, and the centre too.", "Densities of states are of both spins, and are converged to about 5%, except beside narrow peaks and in dips. Those at the Fermi level are averaged over about 0.1 eV, so beside a steep edge they take in its tail.", "The rest of the states lies in shells that aren't named, such as most elements' outer s, or in no orbital, as between the atoms. Most metals' empty p shells aren't projected on, so their neighbours' counts and shares take in part of that weight.", "These states are calculated without spin–orbit coupling, which would split Sn 5p.", "The remaining notes are on the crystal's structure and ground state.", "r²SCAN puts grey tin, the reference for Sn, about 0.1 eV per atom too far below white tin, the metal (against the real difference in Mehl et al., arXiv:2010.07168). So a metal's formation energy can be about 0.1 eV too high for each Sn atom, as our fit to measured intermetallics also finds, with a wide scatter. That changes its energy above the hull only where elemental Sn is a competing phase.", "r²SCAN can give a metal moments that are too large, or that the real one lacks, and can choose the wrong order."], "values": {"filled_shells": {"Mn 3d": {"electrons_per_atom": 5.8, "centre_eV": -2.19, "lower_mark_eV": -4.1, "upper_mark_eV": -0.7}, "Sn 5s": {"electrons_per_atom": 1.4, "centre_eV": -7.96, "lower_mark_eV": -10.4, "upper_mark_eV": -3.5}, "Sn 5p": {"electrons_per_atom": 2.9, "centre_eV": -3.52, "lower_mark_eV": -7.6, "upper_mark_eV": -1.0}, "Ge 4s": {"electrons_per_atom": 1.6, "centre_eV": -8.67, "lower_mark_eV": -10.2, "upper_mark_eV": -4.6}, "Ge 4p": {"electrons_per_atom": 2.9, "centre_eV": -3.02, "lower_mark_eV": -5.6, "upper_mark_eV": -1.1}}, "states_at_the_fermi_level_per_eV_per_atom": 0.38, "mean_states_per_eV_per_atom_in_ranges_from_the_fermi_level": {"−1.5 to 0 eV": 0.81, "−0.3 to 0 eV": 0.43, "0 to 0.3 eV": 0.41, "0 to 1.5 eV": 0.55}, "shares_at_the_fermi_level_percent": {"Mn 3d": 69, "Sn 5p": 18, "Ge 4p": 5, "Ge 4s": 2, "Sn 5s": 1, "the rest": 6}, "states_at_the_fermi_level_per_eV_per_atom_of_its_element": {"Mn 3d": 0.52, "Sn 5s": 0.011, "Sn 5p": 0.2, "Ge 4s": 0.041, "Ge 4p": 0.12}}, "structure": {"cell": {"a": 5.199, "c": 4.619}, "sites": [["Mn", "3f", 0.5, 0, 0], ["Sn", "2d", "1/3", "2/3", 0.5], ["Ge", "1a", 0, 0, 0]], "relaxed_in": "r²SCAN", "starting_structure": "a calculated one from the Open Quantum Materials Database"}, "ground_state": {"method": "r²SCAN", "program": "our DFT code", "energy_above_hull_meV_per_atom": 91, "magnetic_order": "ferromagnetic"}, "notes_on_the_results": {"notes": ["Within 1.5 eV of the Fermi level the density of states, per eV and atom and averaged over about 0.1 eV, is highest (1.45) at the lower end of that range. Within 1.5 eV of the Fermi level it is lowest (0.38) at the Fermi level."]}, "run_times": {"this_property": ["Our DFT code, r²SCAN single point with density of states (6 atoms, 8×8×8 k-mesh, 3,150-point k-mesh for the density of states, spin-polarised): 25 s on 16 vCPUs (AMD EPYC)."]}}